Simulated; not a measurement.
{"series": "surface segregation, as the face changes (dopant: C; its sublattice: anion sites; crystal: GaN; cover: none)", "what_changes": "the face", "about": "These values are gathered from the members' own records, and the series may have further members that aren't given here. A pair of members is compared in the methods that have both. The methods disagree on it if two put it in opposite orders, each by more than any stated margin, and it's otherwise too close to tell if one is within that margin. Signs are counted likewise. A percentage is null where the mean size is within the margin. Agreement between methods doesn't show that they're right.", "quantities": [{"quantity": "the segregation energy from a deep layer to the lowest site in the outermost layer of the atoms that it replaces, with any cover left in place, in eV", "methods_and_checks": ["Plane-wave PAW DFT on slabs in the DFT code, with no zero-point terms. The structures were relaxed with r²SCAN+rVV10, and any other method is a single point on those. This sort of step missed our check against measurements. Against 6 measured segregation enthalpies on Si(001) and Ge(001), r²SCAN+rVV10 was off by 0.29 eV on average (53% of their mean size), and too low in 4. On the same structures the error was 0.30 eV (53%) in HSE06-D3(BJ), 0.26 eV (47%) in rev-vdW-DF2, 0.28 eV (51%) in RPBE. Of 9 differences over 0.3 eV between those cases, r²SCAN+rVV10 had the right sign in 8, and was off by 0.39 eV (72%) on average. The references are all one laboratory's, from growth that may not have reached equilibrium, and no compound was checked. RPBE has no dispersion term, so can put a state that dispersion binds, as it does a large adsorbed molecule, far too high. The methods' agreement is therefore also counted without it. "], "members": [{"member": "(000-1)-2×2 with metal adatoms", "note": "Its own record lists a doubt.", "r²SCAN+rVV10": -0.78, "HSE06-D3(BJ)": -0.95, "rev-vdW-DF2": -0.6, "RPBE": -0.6}, {"member": "(0001)-2×2 with metal adatoms", "note": "Its own record lists a doubt. Its deep reference's carrier lies at the surface, so the value depends on that depth.", "r²SCAN+rVV10": -0.62, "HSE06-D3(BJ)": -0.6, "rev-vdW-DF2": -0.63, "RPBE": -0.64}, {"member": "(10-10)", "r²SCAN+rVV10": -0.79, "HSE06-D3(BJ)": -0.96, "rev-vdW-DF2": -0.55, "RPBE": -0.54}, {"member": "(11-20)", "r²SCAN+rVV10": -0.88, "HSE06-D3(BJ)": -1.0, "rev-vdW-DF2": -0.71, "RPBE": -0.78}], "agreement": {"margin": 0.03, "all methods but RPBE": {"on_each_member's_sign": {"agree": 4, "disagree": 0}, "on_each_pair's_order": {"agree": 3, "disagree": 1, "too_close_to_tell": 2}}, "all methods": {"on_each_member's_sign": {"agree": 4, "disagree": 0}, "on_each_pair's_order": {"agree": 3, "disagree": 2, "too_close_to_tell": 1}}, "HSE06-D3(BJ) against r²SCAN+rVV10": {"on_each_member's_sign": {"agree": 4, "disagree": 0}, "on_each_pair's_order": {"agree": 5, "disagree": 0, "too_close_to_tell": 1}, "mean_difference": -0.11, "mean_absolute_difference_as_percent_of_the_mean_size": 15.6, "mean_absolute_difference_in_changes_between_members_as_percent_of_their_mean_size": 78.5}, "rev-vdW-DF2 against r²SCAN+rVV10": {"on_each_member's_sign": {"agree": 4, "disagree": 0}, "on_each_pair's_order": {"agree": 3, "disagree": 1, "too_close_to_tell": 2}, "mean_difference": 0.145, "mean_absolute_difference_as_percent_of_the_mean_size": 19.5, "mean_absolute_difference_in_changes_between_members_as_percent_of_their_mean_size": 96.2}, "RPBE against r²SCAN+rVV10": {"on_each_member's_sign": {"agree": 4, "disagree": 0}, "on_each_pair's_order": {"agree": 3, "disagree": 2, "too_close_to_tell": 1}, "mean_difference": 0.128, "mean_absolute_difference_as_percent_of_the_mean_size": 17.9, "mean_absolute_difference_in_changes_between_members_as_percent_of_their_mean_size": 112.7}}}, {"quantity": "the segregation energy from a deep layer to the lowest site in the second outermost layer of the atoms that it replaces, with any cover left in place, in eV", "methods_and_checks": ["Plane-wave PAW DFT on slabs in the DFT code, with no zero-point terms. The structures were relaxed with r²SCAN+rVV10, and any other method is a single point on those. This sort of step missed our check against measurements. Against 6 measured segregation enthalpies on Si(001) and Ge(001), r²SCAN+rVV10 was off by 0.29 eV on average (53% of their mean size), and too low in 4. On the same structures the error was 0.30 eV (53%) in HSE06-D3(BJ), 0.26 eV (47%) in rev-vdW-DF2, 0.28 eV (51%) in RPBE. Of 9 differences over 0.3 eV between those cases, r²SCAN+rVV10 had the right sign in 8, and was off by 0.39 eV (72%) on average. The references are all one laboratory's, from growth that may not have reached equilibrium, and no compound was checked. RPBE has no dispersion term, so can put a state that dispersion binds, as it does a large adsorbed molecule, far too high. The methods' agreement is therefore also counted without it. "], "members": [{"member": "(000-1)-2×2 with metal adatoms", "note": "Its own record lists a doubt.", "r²SCAN+rVV10": -0.32, "HSE06-D3(BJ)": -0.37, "rev-vdW-DF2": -0.3, "RPBE": -0.31}, {"member": "(0001)-2×2 with metal adatoms", "note": "Its own record lists a doubt. Its deep reference's carrier lies at the surface, so the value depends on that depth.", "r²SCAN+rVV10": -0.31, "HSE06-D3(BJ)": -0.32, "rev-vdW-DF2": -0.29, "RPBE": -0.29}, {"member": "(10-10)", "r²SCAN+rVV10": -0.56, "HSE06-D3(BJ)": -0.48, "rev-vdW-DF2": -0.57, "RPBE": -0.55}, {"member": "(11-20)", "r²SCAN+rVV10": -0.26, "HSE06-D3(BJ)": -0.26, "rev-vdW-DF2": -0.29, "RPBE": -0.36}], "agreement": {"margin": 0.03, "all methods but RPBE": {"on_each_member's_sign": {"agree": 4, "disagree": 0}, "on_each_pair's_order": {"agree": 3, "disagree": 0, "too_close_to_tell": 3}}, "all methods": {"on_each_member's_sign": {"agree": 4, "disagree": 0}, "on_each_pair's_order": {"agree": 3, "disagree": 2, "too_close_to_tell": 1}}, "HSE06-D3(BJ) against r²SCAN+rVV10": {"on_each_member's_sign": {"agree": 4, "disagree": 0}, "on_each_pair's_order": {"agree": 5, "disagree": 0, "too_close_to_tell": 1}, "mean_difference": 0.005, "mean_absolute_difference_as_percent_of_the_mean_size": 9.7, "mean_absolute_difference_in_changes_between_members_as_percent_of_their_mean_size": 44.0}, "rev-vdW-DF2 against r²SCAN+rVV10": {"on_each_member's_sign": {"agree": 4, "disagree": 0}, "on_each_pair's_order": {"agree": 3, "disagree": 0, "too_close_to_tell": 3}, "mean_difference": 0.0, "mean_absolute_difference_as_percent_of_the_mean_size": 5.5, "mean_absolute_difference_in_changes_between_members_as_percent_of_their_mean_size": 19.8}, "RPBE against r²SCAN+rVV10": {"on_each_member's_sign": {"agree": 4, "disagree": 0}, "on_each_pair's_order": {"agree": 3, "disagree": 2, "too_close_to_tell": 1}, "mean_difference": -0.015, "mean_absolute_difference_as_percent_of_the_mean_size": 9.7, "mean_absolute_difference_in_changes_between_members_as_percent_of_their_mean_size": 39.6}}}]}